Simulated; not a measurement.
{"formula": "K2PaU2Se6", "space_group": "C2/m", "property": "electric field gradients and quadrupole couplings", "method": {"name": "r²SCAN+rVV10", "program": "dft", "known_error": "In our tests on 74 crystals, none a known magnet or with a U, 83 quadrupole couplings lay typically 10% from the measured ones, but small ones can be far off, and in four salts with nearly degenerate d orbitals Fe's Mössbauer splittings were mostly 1.6 to 3 times too large."}, "notes": ["The gradients are for atoms at rest. Vzz is the tensor's principal value of largest size. A coupling is the size of eQVzz/h, for the isotope's tabulated quadrupole moment Q (Stone, IAEA, INDC(NDS)-0833, 2021). A site's number counts its element's sites in the structure's order.", "Spin–orbit coupling is left out, which can move the gradients at and beside Pa and U. In our tests it moved some heavy elements' by next to nothing, and Bi's in Bi₂Se₃ by over half.", "The gradients are those of the magnetic state, whose order, uneven filling of the orbitals or slight distortion can give a site a gradient or an asymmetry that the structure's symmetry forbids. Where it makes a site's atoms differ, the largest is given. An NQR line leaves out the hyperfine field of that order, which would split it.", "The remaining notes are on the crystal's structure and ground state.", "Few compounds of Pa have been made, so a missing competing phase is likelier than usual.", "A partly filled 5f shell has several states in r²SCAN, and a calculation can end in one that is up to 0.1 eV per atom above the lowest, with another gap and another ranking of the magnetic orders.", "The ground state's moments on protactinium and uranium are the spins alone, without the orbital moments that spin–orbit coupling brings. The real moments on protactinium and uranium, and their order, may be quite different, or they may vanish.", "r²SCAN puts the filled 5f levels of protactinium and uranium too high and the empty ones too low, so the real gap may be much wider than r²SCAN's.", "The ground state's two gaps alone don't show whether spin–orbit coupling has inverted the bands.", "With spin–orbit coupling a gap in r²SCAN+rVV10 is usually too narrow, unless the bands are inverted, so it needn't be nearer the real one than the gap without.", "r²SCAN+rVV10 can choose the wrong magnetic order, or give one to a crystal that really has none."], "caution": "Some of these results are doubtful; see the notes after them.", "structure": {"cell": {"a": 7.322, "b": 12.622, "c": 8.088, "beta": 107.56}, "sites": [["K", "4g", 0, 0.1683, 0], ["Pa", "2c", 0, 0, 0.5], ["U", "4h", 0, 0.3343, 0.5], ["Se", "4i", 0.2555, 0, 0.2902], ["Se", "8j", 0.2333, 0.164, 0.709]], "relaxed_in": "r²SCAN+rVV10", "starting_structure": "a calculated one from the Alexandria database"}, "values": {"sites": {"K": {"Vzz_1e21_V_per_m2": -1.13, "asymmetry": 0.06, "Vzz_axis": "at 44° to its shortest bond (to Se)", "isotope": "39K", "quadrupole_coupling_size_MHz": 1.64, "highest_NQR_line_MHz": 0.822}, "Pa": {"Vzz_1e21_V_per_m2": null}, "U": {"Vzz_1e21_V_per_m2": null}, "Se1": {"Vzz_1e21_V_per_m2": -1.81, "asymmetry": 0.2}, "Se2": {"Vzz_1e21_V_per_m2": 0.87, "asymmetry": 0.84}}}, "ground_state": {"method": "r²SCAN+rVV10", "program": "dft", "energy_above_hull_meV_per_atom": 32, "magnetic_order": "ferromagnetic", "kind_of_order_is_decided_in_this_method": false}, "notes_on_the_results": {"notes": ["In 10²¹ V/m², Vzz comes out as +6.55 (asymmetry 0.45) at Pa and +9.44 (asymmetry 0.11) at U. That isn't given as a value, since the f shell may be partly filled, and this calculation can't be relied on for which of its orbitals are filled.", "Where the asymmetry is near 1, Vzz's sign and axis say little.", "The remaining notes are on the crystal's structure and ground state.", "The magnetic order is undecided, since the lowest states are too close to rank with confidence.", "The gap depends on the order: in r²SCAN+rVV10 and on the same k-points, another state, with opposed spins and no net moment, has a gap that is 0.09 eV wider."]}, "run_times": {"this_property": ["r²SCAN+rVV10 single point with electric field gradients (11 atoms, 108 k-points, spin-polarised): 2.0 min on 16 vCPUs (Intel Xeon)."]}}